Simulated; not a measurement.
{"property": "formation energy and charge levels of a defect in a 2D semiconductor or insulator", "host": "monolayer WTe₂ (2H)", "formula": "WTe2", "defect": "an adatom of Na", "symbol": "Na_ad", "series": ["Adatoms on monolayer WTe₂, with what is put in changing", "Monolayers with Na as an adatom, with the host changing"], "method": "Plane-wave PAW DFT in our DFT code, on a free-standing monolayer that repeats only in its plane, with no symmetry and no vibrations. r²SCAN+rVV10 made 86 rough relaxations in a cell of 36 sites at one k-point, from different sites, remade bonds, random moves and net spins, and from the lowest neutral shapes among 120 relaxations in a learned potential. The search had no starts from the learned potential PET-MAD. In 3,051 other cases its starts gave a neutral form over 0.1 eV (4% of a typical gap) below the other first starts' in 1.0%, and such a form of another defect in 2.4%. That test covered only neutral states. r²SCAN+rVV10 relaxed the lowest few at each charge in the main cell of 108 sites at Γ, and HSE06, which has no dispersion here, relaxed the lowest few of those, and each charge's shape at the next. r²SCAN+rVV10 also tried HSE06's lowest. rev-vdW-DF2 relaxed only r²SCAN+rVV10's lowest, or failing that HSE06's. Each of these three functionals has its own lattice, which is held. Forces were brought under 0.025 eV/Å. The charges from −2 to +2 were tried. The screened hybrid is a single point on HSE06's structure. It is r²SCAN with a share of exact exchange that follows the sheet's calculated screening, from 5% at short range to 100% at long range. Spin–orbit coupling is only in the values that name it, which are single points with any moment along the normal. Each listed charge's lowest state in the main cell was tested by our DFT code's search for lower electronic states. A charged cell is corrected to a lone defect by our own form of the dielectric-slab correction (after Komsa and others, Phys. Rev. X 4, 031044), with r²SCAN+rVV10's static polarisabilities and the far atoms' potentials.", "lab_check_and_known_error": "This kind missed its lab check for levels, sites and ionisation energies, and passed it for the type of doping. The levels were measured by tunnelling in Mo and W dichalcogenides on substrates, while these sheets are free, and are themselves uncertain by 0.1 to 0.35 eV. With spin–orbit shifts added, HSE06's one-electron levels missed 21 measured depths by 0.30 eV on average (14% of the gap, against a mark of 10%), mostly by being shallower, and ordered 87% of clearly different pairs rightly. Its charge transition levels missed 12 by 0.29 eV (15%), the screened hybrid's by 0.27 (14%), and both ordered only 55% rightly. HSE06 had the measured type of doping in 24 of 26 cases, and the site, shape or spin in 10 of 14, some of them measured on thicker crystals, and two hosts' ionisation energies missed by 3% on average. Before doubtful measurements were set aside those were 25 of 29, 10 of 15 and, for three hosts, 6%. No formation energy was checked against a measurement. In r²SCAN+rVV10, and mostly in Mo and W dichalcogenides, a cell about twice as large moved formation energies and levels by 0.02 eV on average (under 1% of the mean energy or gap), though a shallow carrier's can move by 0.2. In that functional VASP repeated 49 formation energies to 0.02 eV on average (0.7% of their mean size), and 99 levels to under 0.01 eV (0.3% of the gap). In 59 cases from across this kind, a search with three times the starts found an HSE06 state that was over 0.1 eV lower (4% of a typical gap) at 10 of 195 charges, by up to 0.85 eV, though at none in a Mo or W dichalcogenide.", "definitions": "A defect counts as named while its guests stay near their sites and no other atom leaves its own by most of a bond. Other defects of the same atoms, such as swaps, weren't searched in full. Charge transition levels are thermodynamic, between the lowest shapes and spins found at each charge, and include the weakly screened energy of charging a sheet in vacuum. Of the band gaps, only the screened hybrid's and G₀W₀'s have that energy too, so a level just beyond another method's edge (a negative depth) can be inside a free sheet's gap. The screened hybrid's depths can be a few tenths of an eV too large, as its gap is mostly wider than G₀W₀'s and lacks spin–orbit coupling. A substrate or a dielectric would narrow the gap, and make donors and acceptors shallower. A carrier spreads over the cell if its mean weight on the outer half of the atoms is over 60% of that on all. A charge that is only such a carrier isn't counted, and a method that doesn't hold a charge has no value for its levels. A defect that is positive at mid-gap acts as a donor, and one that is negative as an acceptor, while a neutral one may still be a deep trap. There two charges are given where a level lies within 0.1 eV, and a neutral defect's spread carrier counts as given up. The screening length is 2π times the in-plane polarisability. One-electron levels are Kohn–Sham eigenvalues above that method's valence band, aligned by the far atoms with no charge correction. They're among the ten bands on either side of the last filled one, less those that spread over the cell. Without spin or spin–orbit coupling each holds two electrons. HSE06's solid reservoirs have r²SCAN+rVV10's cells, which are scaled to its own minimum unless they hold layers, chains or molecules. In a limit that is rich in one of the host's elements, the monolayer sets the other's, and no further compound is considered. A method in which the monolayer is unstable against its elements has no such limits. Heights count from the bent sheet, and nearest atoms are in Å from the defect's middle, with z along the normal. Moments are Hirshfeld's. A small v is a vacancy.", "notes": ["This semiconducting 2H form of WTe₂ is metastable. In r²SCAN+rVV10 the 1T′ monolayer is 0.12 eV lower for each formula unit.", "At the charge +2, r²SCAN+rVV10 didn't hold a further hole at the defect.", "At the charge -2, r²SCAN+rVV10 didn't hold a further electron at the defect.", "In the screened hybrid the charge -1 is stable over less than 0.15 eV, which is within the method's error."], "host_values": {"lattice_constants_Å": {"HSE06": [3.52], "r²SCAN+rVV10": [3.538], "rev-vdW-DF2": [3.541]}, "bonds_in_HSE06_Å": {"W–Te": [2.71]}, "band_gap_eV": {"HSE06": 1.53, "screened hybrid": 1.9, "r²SCAN+rVV10": 1.18, "rev-vdW-DF2": 1.1, "r²SCAN+rVV10 with spin–orbit coupling": 0.86, "G₀W₀ from r²SCAN, on HSE06's structure": 1.71}, "valence_band_from_the_vacuum_eV": {"HSE06": -5.0, "screened hybrid": -5.2, "r²SCAN+rVV10": -4.88, "rev-vdW-DF2": -4.9, "r²SCAN+rVV10 with spin–orbit coupling": -4.59}, "static_screening_length_in_r²SCAN+rVV10_Å": 61.4, "carriers_trapped_by_the_perfect_sheet": {"about": "In the same cells and methods, the sheet with no defect was searched for a pair of holes or of electrons that traps itself, from joined atoms and broken bonds, and in HSE06 for a single carrier, from a few distortions. A positive depth means that they are lower trapped than in the band, and a negative one that the state is metastable. No barrier to trapping was calculated, and none of this was checked against a measurement.", "states": [{"carriers": "an electron", "structure_in_HSE06": "No bond is made or broken. The largest moment is 0.49 μB, on W.", "transition": "(0/-1)", "below_the_conduction_band_eV": {"HSE06": -0.28, "screened hybrid": -0.08}}]}, "formation_energy_eV_per_formula_unit": {"HSE06": -0.39, "r²SCAN+rVV10": 0.01, "rev-vdW-DF2": 0.06}}, "formation_energy_when_neutral_eV": {"caution": "Some of these results are doubtful; see the notes after them.", "from bcc Na": {"HSE06": 0.36, "r²SCAN+rVV10": 0.16, "rev-vdW-DF2": 0.26}, "notes_on_the_results": {"caution": ["The defect overlaps its images, so this value depends on the cell's size. In r²SCAN+rVV10 it moves by +0.20 eV from Γ to the zone's boundary. In r²SCAN+rVV10 and rev-vdW-DF2 a carrier spreads over the cell, unlike in HSE06."]}}, "energy_released_as_the_free_neutral_atom_joins_the_sheet_eV": {"HSE06": 0.69, "r²SCAN+rVV10": 0.98, "rev-vdW-DF2": 0.75}, "charge_with_the_Fermi_level_at_mid_gap": {"HSE06": "+1", "screened hybrid": "+1", "r²SCAN+rVV10": "+1", "rev-vdW-DF2": "+1"}, "charges_stable_within_the_gap": {"HSE06": [1, 0], "screened hybrid": [1, 0, -1]}, "charge_transition_levels": [{"transition": "(+1/0)", "caution": "Some of these results are doubtful; see the notes after them.", "from_the_vacuum_eV": {"HSE06": -3.91, "screened hybrid": -3.91, "r²SCAN+rVV10": -4.01, "rev-vdW-DF2": -4.1, "r²SCAN+rVV10 with spin–orbit coupling": -4.02}, "above_the_valence_band_eV": {"HSE06": 1.09, "screened hybrid": 1.29, "r²SCAN+rVV10": 0.86, "rev-vdW-DF2": 0.8, "r²SCAN+rVV10 with spin–orbit coupling": 0.57}, "below_the_conduction_band_eV": {"HSE06": 0.44, "screened hybrid": 0.61, "r²SCAN+rVV10": 0.31, "rev-vdW-DF2": 0.3, "r²SCAN+rVV10 with spin–orbit coupling": 0.29}, "notes_on_the_results": {"caution": ["The defect overlaps its images, so this value depends on the cell's size. In r²SCAN+rVV10 it moves by +0.20 eV from Γ to the zone's boundary. In r²SCAN+rVV10, rev-vdW-DF2 and r²SCAN+rVV10 with spin–orbit coupling a carrier spreads over the cell, unlike in HSE06."]}}, {"transition": "(0/-1)", "caution": "Some of these results are doubtful; see the notes after them.", "from_the_vacuum_eV": {"HSE06": -3.33, "screened hybrid": -3.39, "r²SCAN+rVV10": -3.42, "rev-vdW-DF2": -3.56, "r²SCAN+rVV10 with spin–orbit coupling": -3.43}, "above_the_valence_band_eV": {"HSE06": 1.66, "screened hybrid": 1.81, "r²SCAN+rVV10": 1.46, "rev-vdW-DF2": 1.34, "r²SCAN+rVV10 with spin–orbit coupling": 1.16}, "below_the_conduction_band_eV": {"HSE06": -0.14, "screened hybrid": 0.09, "r²SCAN+rVV10": -0.29, "rev-vdW-DF2": -0.24, "r²SCAN+rVV10 with spin–orbit coupling": -0.31}, "notes_on_the_results": {"caution": ["The defect overlaps its images, so this value depends on the cell's size. In r²SCAN+rVV10 it moves by -0.20 eV from Γ to the zone's boundary. In HSE06 and the screened hybrid the perfect sheet's own level for trapped electrons is deeper than this one or within 0.2 eV of it, so in this step the defect holds them little better, if at all. In r²SCAN+rVV10, rev-vdW-DF2 and r²SCAN+rVV10 with spin–orbit coupling a carrier spreads over the cell, unlike in HSE06."]}}], "agreement_of_the_methods": "HSE06, r²SCAN+rVV10 and rev-vdW-DF2 agree on the sign of the formation energy from the elements, and span 0.20 eV, or 56% of the largest. HSE06, screened hybrid, r²SCAN+rVV10 and rev-vdW-DF2 agree on its charge at mid-gap. From the vacuum, the 4 functionals' (+1/0) levels span 0.19 eV, or 12% of HSE06's gap. From the vacuum, the 4 functionals' (0/-1) levels span 0.23 eV, or 15% of HSE06's gap.", "states": [{"charge": 1, "method": "HSE06", "net_spin_μB": 0, "structure": "One Na lies 2.36 Å beyond the sheet's outer plane of atoms, in line with a site of W along the normal, with 3 Te at 3.14 Å.", "Bader_charges_e": ["Na +0.89"], "one_electron_levels_in_the_gap_eV": {"HSE06": [], "r²SCAN+rVV10 with spin–orbit coupling": []}, "charge_correction_eV": 0.87, "nearest_atoms": ["Na 0.00 0.00 4.16", "Te 1.77 -1.03 1.78", "Te -0.01 2.05 1.78", "Te -1.78 -1.03 1.78", "W -0.01 0.00 0.00"], "next_states_found": [{"higher_by_eV": {"HSE06": 0.04}, "net_spin_μB": 0, "structure": "One Na lies 2.42 Å beyond the sheet's outer plane of atoms, in a hollow, with 3 Te at 3.19 Å."}]}, {"charge": 0, "method": "HSE06", "net_spin_μB": 1, "structure": "One Na lies 2.23 Å beyond the sheet's outer plane of atoms, in line with a site of W along the normal, with 3 Te at 3.06 (×2) and 3.11 Å.", "largest_moments_μB": ["W 0.63", "W 0.13", "W 0.12", "W 0.09"], "Bader_charges_e": ["Na +0.87"], "one_electron_levels_in_the_gap_eV": {"HSE06": ["0.80: up, filled, 73% on W, 26% on Te", "0.14: down, filled, 70% on W, 30% on Te"], "r²SCAN+rVV10 with spin–orbit coupling": []}, "nearest_atoms": ["Na 0.00 0.00 4.03", "Te -0.04 1.98 1.70", "Te 1.69 -1.03 1.69", "Te -1.95 -1.12 1.88", "W -0.29 -0.17 0.01"], "next_states_found": [{"higher_by_eV": {"HSE06": 0.06}, "net_spin_μB": 1, "structure": "One Na lies 2.26 Å beyond the sheet's outer plane of atoms, in line with a site of W along the normal, with 3 Te at 3.09 Å."}]}, {"charge": -1, "method": "HSE06", "net_spin_μB": 0, "structure": "One Na lies 2.22 Å beyond the sheet's outer plane of atoms, in line with a site of W along the normal, with 3 Te at 3.03 (×2) and 3.06 Å. Of the host's atoms, these have drawn together: W–W from 3.52 to 2.97 Å and W–W from 3.52 to 3.00 Å.", "Bader_charges_e": ["Na +0.84"], "one_electron_levels_in_the_gap_eV": {"HSE06": ["0.21: filled, 67% on W, 33% on Te", "0.88: filled, 64% on W, 34% on Te"], "r²SCAN+rVV10 with spin–orbit coupling": ["0.52 (×2): filled"]}, "charge_correction_eV": 0.5, "nearest_atoms": ["Na 0.00 0.00 4.03", "Te 1.56 -1.05 1.66", "Te -0.13 1.89 1.66", "Te -2.03 -1.18 2.07", "W -0.55 -0.30 0.02"]}], "lowest_neutral_shapes_of_the_search": [{"method": "r²SCAN+rVV10, roughly, in the small cell", "above_the_lowest_eV": 0.0, "net_spin_μB": 1, "structure": "One Na lies 2.20 Å beyond the sheet's outer plane of atoms, in line with a site of W along the normal, with 3 Te at 3.04 (×2) and 3.09 Å."}, {"method": "r²SCAN+rVV10, roughly, in the small cell", "above_the_lowest_eV": 0.05, "net_spin_μB": 1, "structure": "One Na lies 2.09 Å beyond the sheet's outer plane of atoms, in line with a site of W along the normal, with 3 Te at 3.06 Å and 1 W at 3.90 Å. Of the host's atoms, these have drawn together: W–W from 3.54 to 2.90 Å (×3), W–W from 3.54 to 2.96 Å (×4) and W–W from 3.54 to 2.97 Å (×2)."}, {"method": "r²SCAN+rVV10, roughly, in the small cell", "above_the_lowest_eV": 0.07, "net_spin_μB": 1, "structure": "One Na lies 2.27 Å beyond the sheet's outer plane of atoms, in a hollow, with 3 Te at 3.05, 3.09 and 3.15 Å."}], "run_times": ["r²SCAN+rVV10 single point in our DFT code (36 atoms): 15 s on 4 vCPUs (AMD EPYC).", "r²SCAN+rVV10 rough relaxations of the search, up to eight in turn, in our DFT code, 18 runs (37 atoms): 70 to 10,242 s each on 4 vCPUs (AMD EPYC 9755).", "relaxations with a learned potential, and not DFT (37 atoms): 8 s on one shared H100.", "r²SCAN+rVV10 single point in our DFT code, 5 runs (108 to 109 atoms): 45 to 255 s each on 16 vCPUs (AMD EPYC, AMD EPYC 9755).", "r²SCAN+rVV10 relaxation in our DFT code, 13 runs (109 atoms): 134 to 2,491 s each on 16 vCPUs (AMD EPYC 9755).", "HSE06 single point in our DFT code (108 atoms): 13 s on one H100.", "HSE06 relaxation in our DFT code, 11 runs (109 atoms): 12 to 26 s each on one H100.", "HSE06 search for a lower electronic state in our DFT code, 4 runs (109 atoms): 57 to 116 s each on one H100.", "r²SCAN+rVV10 search for a lower electronic state in our DFT code, 4 runs (109 atoms): 995 to 1,363 s each on 16 vCPUs (AMD EPYC 9755).", "screened hybrid single point in our DFT code (108 atoms): 33 s on one H200.", "screened hybrid single point with a search for a lower electronic state in our DFT code, 3 runs (109 atoms): 47 to 138 s each on one H100.", "rev-vdW-DF2 single point in our DFT code (108 atoms): 26 s on 16 vCPUs (AMD EPYC).", "rev-vdW-DF2 relaxation with a search for a lower electronic state in our DFT code, 3 runs (109 atoms): 150 to 444 s each on 16 vCPUs (AMD EPYC 9755).", "r²SCAN+rVV10 spin–orbit single point in our DFT code (108 atoms): 17 s on one H200.", "r²SCAN+rVV10 spin–orbit single point with a search for a lower electronic state in our DFT code, 3 runs (109 atoms): 22 to 74 s each on one H100."]}